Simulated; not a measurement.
{"formula": "Bi2In4S9", "space_group": "P-3c1", "property": "effective masses", "method": {"name": "r²SCAN without spin–orbit coupling or phonons, as the bare bands' conductivity masses, averaged over each edge's carriers at 300 K", "program": "The DFT code and BoltzTraP2 26.3.1", "known_error": "Without spin–orbit coupling, masses in compounds of Tl, Pb, Bi, Po or At can be far off, and in our tests on two lead chalcogenides were about four times the measured ones or more."}, "notes": ["A carrier's mass is the harmonic mean over directions.", "The distance to the next band is the least at one k-point, among the states within 0.1 eV of the edge.", "Spin–orbit coupling on its heavy atoms can change the masses markedly.", "Coordinates of k are in the reciprocal axes of the conventional cell.", "The remaining notes are on the crystal's structure and ground state.", "Without spin–orbit coupling, the gap in r²SCAN of a compound of Pb, Bi or Po can be far wider than the real one, as it is in PbTe and Bi₂Te₃.", "With spin–orbit coupling a gap in r²SCAN is usually too narrow, so it needn't be nearer the real one than the gap without."], "caution": "Some of these results are doubtful; see the notes after them.", "structure": {"cell": {"a": 6.765, "c": 18.208}, "sites": [["Bi", "4c", 0, 0, 0.146], ["In", "4d", "1/3", "2/3", 0.0199], ["In", "4d", "1/3", "2/3", 0.3154], ["S", "6f", 0.32, 0, 0.25], ["S", "12g", 0.0343, 0.3829, 0.919]], "relaxed_in": "r²SCAN", "starting_structure": "a calculated one from the Alexandria database"}, "values": {"electron_mass_mₑ": 0.72, "electron_masses_by_direction_mₑ": {"in the ab plane": 0.56, "along c": 1.8}, "electron_density_of_states_mass_mₑ": 1.0, "effective_density_of_conduction_states_at_300_K_per_cm3": 2.5e+19, "conduction_bottom_at": "near k = (0, 0, 0.21)", "distance_to_the_next_conduction_band_eV": 0.0, "hole_mass_mₑ": 1.5, "hole_masses_by_direction_mₑ": {"in the ab plane": 1.6, "along c": 1.3}, "hole_density_of_states_mass_mₑ": 4.8, "effective_density_of_valence_states_at_300_K_per_cm3": 2.6e+20, "valence_top_at": "near k = (0.16, 0.16, 0)", "distance_to_the_next_valence_band_eV": 0.0}, "ground_state": {"method": "r²SCAN", "program": "dft", "energy_above_hull_meV_per_atom": 54, "magnetic_order": "none"}, "notes_on_the_results": {"notes": ["With spin–orbit coupling the conduction bottom is at Γ, so the electrons' masses may differ from these.", "The remaining notes are on the crystal's structure and ground state.", "Another structure of this formula, a measured one (COD 2107395) in space group P2_1/m, lies 48 meV per atom below the crystal.", "The ground state's band edges weren't searched for again with spin–orbit coupling, so its gap with that may be too wide."]}, "run_times": {"this_property": ["r²SCAN single point with band energies, 6 runs (30 atoms, 36 k-points): from 12 s (bands at 14 k-points) to 2.7 min (bands at 320 k-points) on 16 vCPUs (AMD EPYC), summing to 7.7 min.", "r²SCAN single point with band energies (30 atoms, 36 k-points, bands at 2 k-points): 20 s on 4 vCPUs (AMD EPYC).", "BoltzTraP2, band interpolation and Boltzmann transport (30 atoms, 8 bands, 473 irreducible k-points): 8 s on 4 vCPUs (AMD EPYC).", "Together these used 2.1 vCPU-hours."]}}